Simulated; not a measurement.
{"formula": "C13H18N6O", "space_group": "P-1", "property": "spin–orbit splittings at the band edges", "method": {"name": "r²SCAN with spin–orbit coupling", "program": "dft", "known_error": "In our tests on 11 semiconductors with no atom heavier than tellurium, r²SCAN's split-off energies were typically 5% under the measured ones (in Carrier and Wei, arXiv:cond-mat/0403409), while its gaps are usually too narrow, and its spin splittings have had only one test against measurement (Sakano et al., arXiv:1205.3005)."}, "notes": ["The bands, and so the gap, were made self-consistent with spin–orbit coupling, with no atom moved.", "The crystal has an inversion, which with time reversal keeps every level twofold, so no band's spins are split.", "Coordinates of k are in the reciprocal axes of the conventional cell.", "The remaining notes are on the crystal's structure and ground state.", "In a crystal of molecules, the gap in r²SCAN+rVV10 was typically 35 to 45% narrower than by G₀W₀ in our tests."], "structure": {"cell": {"a": 9.363, "b": 9.374, "c": 9.419, "alpha": 82.58, "beta": 63.58, "gamma": 61.54}, "sites": [["C", "2i", 0.0211, 0.1683, 0.404], ["C", "2i", 0.0581, 0.4218, 0.3274], ["C", "2i", 0.1221, 0.4618, 0.6502], ["C", "2i", 0.2023, 0.7777, 0.8794], ["C", "2i", 0.2233, 0.9952, 0.699], ["C", "2i", 0.2203, 0.7369, 0.0184], ["C", "2i", 0.252, 0.9536, 0.9581], ["C", "2i", 0.2971, 0.1995, 0.3212], ["C", "2i", 0.2847, 0.0868, 0.9678], ["C", "2i", 0.3106, 0.323, 0.9006], ["C", "2i", 0.3345, 0.3287, 0.2822], ["C", "2i", 0.4184, 0.3545, 0.6045], ["C", "2i", 0.4616, 0.331, 0.7469], ["H", "2i", -0.0064, 0.8641, 0.6941], ["H", "2i", 0.0989, 0.0563, 0.4432], ["H", "2i", 0.1123, 0.7598, 0.4996], ["H", "2i", 0.0961, 0.1072, 0.7273], ["H", "2i", 0.1455, 0.3358, 0.6481], ["H", "2i", 0.184, 0.7184, 0.8024], ["H", "2i", 0.2433, 0.9114, 0.6138], ["H", "2i", 0.1898, 0.4426, 0.9312], ["H", "2i", 0.2122, 0.6369, 0.0871], ["H", "2i", 0.3267, 0.0801, 0.0616], ["H", "2i", 0.3331, 1.0266, 0.6482], ["H", "2i", 0.3276, 0.8248, 0.216], ["H", "2i", 0.3519, 0.3008, 0.9972], ["H", "2i", 0.3763, 0.0717, 0.3286], ["H", "2i", 0.4238, 0.2415, 0.5762], ["H", "2i", 0.4595, 0.3297, 0.2516], ["H", "2i", 0.4769, 0.4347, 0.7679], ["H", "2i", 0.4743, 0.629, 0.4969], ["O", "2i", 0.3732, 0.8155, 0.2955], ["N", "2i", 0.1209, 0.2602, 0.3501], ["N", "2i", 0.186, 0.466, 0.2877], ["N", "2i", 0.2225, 0.9151, 0.8421], ["N", "2i", 0.2454, 0.4954, 0.6338], ["N", "2i", 0.2514, 0.8462, 0.0659], ["N", "2i", 0.267, 0.2018, 0.8781]], "relaxed_in": "r²SCAN+rVV10", "starting_structure": "a measured one from the Crystallography Open Database"}, "values": {"r²SCAN_gap_without_the_coupling_eV": 3.08, "r²SCAN_gap_with_the_coupling_eV": 3.08, "valence_top_at": "zone-boundary point k = (0.5, 0.5, 0)", "conduction_bottom_at": "near k = (0.33, 0.5, −0.17)", "valence_spin_splitting_meV": 0, "valence_spin_splitting_coefficient_α_eV_Å": 0, "conduction_spin_splitting_meV": 0, "conduction_spin_splitting_coefficient_α_eV_Å": 0}, "ground_state": {"method": "r²SCAN+rVV10", "program": "dft", "energy_above_hull_meV_per_atom": 214, "magnetic_order": "none"}, "notes_on_the_results": {"notes": ["Without the coupling, neither edge is a threefold level that lies clear of the other bands, so no split-off energy is given.", "The remaining notes are on the crystal's structure and ground state.", "Its volume ends 8% smaller than in the measured structure from which it began. The calculation leaves out thermal and zero-point expansion."]}, "run_times": {"this_property": ["r²SCAN single point, 2 runs (76 atoms): 14 s (3×3×3 k-mesh) and 36 s (4×4×4 k-mesh) on 16 vCPUs (Intel Xeon).", "r²SCAN single point with band energies, 3 runs (76 atoms, 3×3×3 k-mesh): from 30 s (bands at 15 k-points) to 63 s (bands at 107 k-points) on 16 vCPUs (Intel Xeon), summing to 2.1 min.", "r²SCAN+SOC single point with band energies (76 atoms, 3×3×3 k-mesh, with a search for the band edges over many further k-points): 79 s on 16 vCPUs (Intel Xeon).", "Together these used 68 vCPU-minutes."]}}